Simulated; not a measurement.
{"formula": "Cs3PCl6", "space_group": "P2_1/c", "property": "electric field gradients and quadrupole couplings", "method": {"name": "r²SCAN+rVV10", "program": "dft", "known_error": "In our tests on 74 crystals, 83 quadrupole couplings of various elements lay typically 10% from the measured ones, and within 25% four times in five, though small ones can be far off."}, "notes": ["The gradients are for atoms at rest. Vzz is the tensor's principal value of largest size. A coupling is the size of eQVzz/h, for the isotope's tabulated quadrupole moment Q (Stone, IAEA, INDC(NDS)-0833, 2021). A site's number counts its element's sites in the structure's order.", "The remaining notes are on the crystal's structure and ground state.", "The gap of a halide in r²SCAN+rVV10 is typically 25 to 35% too narrow, by our tests."], "caution": "Some of these results are doubtful; see the notes after them.", "structure": {"cell": {"a": 7.503, "b": 8.14, "c": 13.471, "beta": 123.97}, "sites": [["Cs", "2a", 0, 0, 0], ["Cs", "4e", 0.2773, 0.067, 0.7529], ["P", "2d", 0.5, 0, 0.5], ["Cl", "4e", 0.2188, 0.0197, 0.2888], ["Cl", "4e", 0.2586, 0.6537, 0.0315], ["Cl", "4e", 0.386, 0.2422, 0.0394]], "relaxed_in": "r²SCAN+rVV10", "starting_structure": "a guess, made by putting other elements into a known structure and scaling its cell"}, "values": {"sites": {"Cs1": {"Vzz_1e21_V_per_m2": -2.57, "asymmetry": 0.98, "isotope": "133Cs", "quadrupole_coupling_size_MHz": 0.213, "highest_NQR_line_MHz": 0.041}, "Cs2": {"Vzz_1e21_V_per_m2": -4.53, "asymmetry": 0.19, "isotope": "133Cs", "quadrupole_coupling_size_MHz": 0.375, "highest_NQR_line_MHz": 0.08}, "P": {"Vzz_1e21_V_per_m2": 0.175, "asymmetry": 0.92}, "Cl1": {"Vzz_1e21_V_per_m2": 14.3, "asymmetry": 0.05, "Vzz_axis": "towards a neighbouring P", "isotope": "35Cl", "quadrupole_coupling_size_MHz": 28.2, "highest_NQR_line_MHz": 14.1}, "Cl2": {"Vzz_1e21_V_per_m2": 14.4, "asymmetry": 0.08, "Vzz_axis": "towards a neighbouring P", "isotope": "35Cl", "quadrupole_coupling_size_MHz": 28.4, "highest_NQR_line_MHz": 14.2}, "Cl3": {"Vzz_1e21_V_per_m2": 14.6, "asymmetry": 0.11, "Vzz_axis": "towards a neighbouring P", "isotope": "35Cl", "quadrupole_coupling_size_MHz": 28.8, "highest_NQR_line_MHz": 14.4}}}, "ground_state": {"method": "r²SCAN+rVV10", "program": "dft", "energy_above_hull_meV_per_atom": 88, "magnetic_order": "none"}, "notes_on_the_results": {"notes": ["By Löwdin's projections, Cl1's p orbital along the axis of Vzz holds 1.61 electrons, and the two across it 1.89 each on average; Cl2's p orbital along the axis of Vzz holds 1.61 electrons, and the two across it 1.88 each on average; Cl3's p orbital along the axis of Vzz holds 1.61 electrons, and the two across it 1.89 each on average. These counts move charge from anions to cations, so they compare only between sites with like neighbours, and to about 0.03 electron. In our tests such counts followed large changes of a gradient, but not always those of about 10%.", "Where the asymmetry is near 1, Vzz's sign and axis say little."]}, "run_times": {"this_property": ["r²SCAN+rVV10 single point with electric field gradients (20 atoms, 60 k-points): 17 s on 16 vCPUs (Intel Xeon).", "r²SCAN+rVV10 single point (20 atoms, 60 k-points): 30 s on 16 vCPUs (Intel Xeon).", "Together these used 13 vCPU-minutes."]}}